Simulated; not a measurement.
{"formula": "Cu9Au2Ge", "space_group": "P4/mmm", "property": "Bader charges", "method": {"name": "r²SCAN, with Bader's analysis of the density", "program": "our DFT code", "known_error": "In our tests on over 100 crystals, our DFT code's and VASP's mean charges of an element differed by 0.01 e in the median, and by about 0.3 e at most, in perchlorates, where our DFT code's match a calculation with all the electrons."}, "notes": ["Sites are numbered by element in the order of the structure's list, and are given only where an element's atoms differ by 0.05 e or more.", "A Bader charge is not an oxidation state: in a salt it's usually smaller, and in an alloy it also counts how the atoms share the space.", "Our own script averages the atoms' charges, and gives any maximum of the density on a bond between two like atoms of a non-metal or metalloid to those atoms.", "Electrons between the atoms, as in an electride, count as an atom's unless the density has a maximum there.", "The values leave out spin–orbit coupling."], "structure": {"cell": {"a": 3.736, "c": 11.023}, "sites": [["Cu", "1a", 0, 0, 0], ["Cu", "2e", 0, 0.5, 0.5], ["Cu", "2g", 0, 0, 0.3287], ["Cu", "4i", 0, 0.5, 0.1598], ["Au", "2h", 0.5, 0.5, 0.3319], ["Ge", "1c", 0.5, 0.5, 0]], "relaxed_in": "r²SCAN", "starting_structure": "a calculated one from the Alexandria database"}, "values": {"mean_charges_e": {"Cu": 0.14, "Au": -0.59, "Ge": -0.08}, "charges_of_unlike_sites_e": {"Cu1": 0.02, "Cu2": 0.2, "Cu3": 0.2, "Cu4": 0.11}, "mean_basin_volumes_Å3": {"Cu": 11.4, "Au": 18.1, "Ge": 14.8}}, "ground_state": {"method": "r²SCAN", "program": "our DFT code", "energy_above_hull_meV_per_atom": 16, "magnetic_order": "none"}, "run_times": {"this_property": ["Our DFT code, r²SCAN single point with Bader charges (12 atoms, 588 k-points): 45 s on 4 vCPUs (AMD EPYC)."]}}